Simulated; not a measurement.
{"formula": "TlAlSiO4", "space_group": "Pnma", "property": "band gap", "method": {"name": "HSE06, without phonons or spin–orbit coupling, but for the values that name the coupling", "program": "dft", "known_error": "In our tests on 56 compounds of Tl, Pb or Bi, HSE06 without spin–orbit coupling missed the measured gap by 0.5 eV on average, and was usually too wide."}, "notes": ["The change that spin–orbit coupling makes to the gap is from HSE06 made self-consistent with it.", "In our tests on 16 gaps under 4 eV, HSE06 with the coupling was 0.2 eV narrower than measured on average, and it can be 1 eV narrower in an ionic crystal.", "Coordinates of k are in the reciprocal axes of the conventional cell."], "caution": "The crystal's structure or ground state is in some doubt; see the notes after the results.", "values": {"band_gap_eV": 4.82, "gap_type": "indirect", "valence_top_at": "zone-boundary point k = (0, 0.5, 0.5)", "conduction_bottom_at": "Γ", "least_direct_gap_eV": 4.87, "least_direct_gap_at": "Γ", "band_gap_with_spin_orbit_eV": 4.62, "least_direct_gap_with_spin_orbit_eV": 4.66}, "structure": {"cell": {"a": 8.198, "b": 5.408, "c": 9.51}, "sites": [["Tl", "4c", 0.009, 0.25, 0.1834], ["Al", "4c", 0.3079, 0.25, 0.9124], ["Si", "4c", 0.2087, 0.25, 0.5731], ["O", "4c", 0.0148, 0.25, 0.562], ["O", "4c", 0.269, 0.25, 0.734], ["O", "8d", 0.2146, 0.5075, 0.9932]], "relaxed_in": "r²SCAN", "starting_structure": "a measured one from the Crystallography Open Database"}, "ground_state": {"method": "r²SCAN", "program": "dft", "energy_above_hull_meV_per_atom": 0, "band_gap_eV": 3.95, "band_gap_with_spin_orbit_eV": 3.73, "magnetic_order": "none"}, "notes_on_the_results": {"notes": ["The remaining notes are on the crystal's structure and ground state.", "The crystal's relaxation began in space group P2_1/c with 28 atoms in the primitive cell, and ended within 0.03 Å of the higher symmetry of space group Pnma.", "Learned potentials relaxed some other structures of this formula and put them higher, and DFT didn't calculate them, so one may still be lower."]}, "run_times": {"this_property": ["HSE06 single point with band energies, 2 runs (28 atoms): 23 s (12 k-points, bands at 1 k-point) and 31 s (18 k-points, bands at 6 k-points) on 16 vCPUs (AMD EPYC).", "HSE06+SOC single point with band energies (28 atoms, 12 k-points, bands at 1 k-point): 81 s on 32 vCPUs (AMD EPYC).", "Together these used 58 vCPU-minutes."]}}